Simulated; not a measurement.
{"formula": "Ag2In2TeSe3", "space_group": "C2", "property": "point defect", "of": {"defect": "Gd on Ag's site"}, "method": {"name": "HSE06 supercell at one k-point, with the atoms held where r²SCAN+rVV10 left them after a search in PBEsol, and corrected for its size, with the 4f electrons of Gd held in the core, as many as Gd³⁺ has", "program": "VASP 6.6.1, with our DFT code for the band gap and the permittivities, and pydefect 0.10.1 for the correction", "known_error": "This sort of defect wasn't checked systematically, but donors' levels deeper than 0.1 eV were 0.3 eV from measured ones on average, and anion vacancies' 0.5 eV; any level at which the 4f shell of Gd gains or loses an electron is missing, and so is any charge that needs one."}, "notes": ["Charges from +2 to 0 were calculated, in a supercell of 48 atoms whose images lie 11.5 Å apart. There, at one mean-value k-point, away from Γ, VASP relaxed twelve defect structures with PBEsol, and then, with r²SCAN+rVV10, the best at each charge that the defect held. A relaxation stops, often at its first step in the second functional, once it is predicted to gain under 4 meV more in the first or 8 meV in the second, and that gain is counted. One that runs out of steps may have up to 50 meV left. The size correction (after Kumagai and Oba) uses a static permittivity of 10.2 to 10.9 by axis, from our DFT code's perturbation theory with r²SCAN. That functional gives this crystal a direct gap of only 0.44 eV, so the permittivity is a rough one, from a coarse k-mesh that avoids the points of high symmetry.", "Only the nearest neighbours are listed, so longer bonds may be left out.", "A shallow level's depth isn't the hybrid's own, since the model takes its mass and permittivity from the study in r²SCAN.", "The remaining notes are on the crystal's structure and ground state.", "r²SCAN+rVV10 puts Cu's and Ag's filled d levels too high, so such a compound's gap is typically 0.6 to 1.1 eV too narrow, and can close."], "caution": "Some of these results are doubtful; see the notes after them.", "values": {"host_band_gap_eV": 0.93, "stable_charges": [2, 1, 0], "further_charges_may_be_stable": true, "transition_levels": [{"charges": "+2/+1", "above_valence_band_eV": 0.88, "below_conduction_band_eV": 0.04, "kind": "shallow donor"}, {"charges": "+1/0", "above_valence_band_eV": 0.92, "below_conduction_band_eV": 0.01, "kind": "shallow donor"}]}, "structure": {"cell": {"a": 13.485, "b": 6.165, "c": 6.248, "beta": 116.81}, "sites": [["Ag", "4c", 0.1331, 0, 0.8679], ["In", "4c", 0.1272, 0.5196, 0.3848], ["Te", "2a", 0, 0.2526, 0], ["Se", "2b", 0, 0.7603, 0.5], ["Se", "4c", 0.2507, 0.2659, 0.7412]], "relaxed_in": "r²SCAN+rVV10", "starting_structure": "a calculated one from the Open Quantum Materials Database"}, "ground_state": {"method": "r²SCAN+rVV10", "program": "our DFT code", "energy_above_hull_meV_per_atom": 8, "magnetic_order": "none"}, "notes_on_the_results": {"notes": ["VASP then ran HSE06 on three of the defect's structures and on the perfect cell, with the atoms held. Those are the states that were stable in r²SCAN or might become so, and the hybrid hasn't tested any other charge. The valence-band top is the perfect cell's highest level, moved by r²SCAN's step from its k-point to the true top, and the gap of 0.9 eV is HSE06's by our DFT code. These values leave out spin–orbit coupling, which narrows the ground state's gap by 0.08 eV.", "As the Fermi level rises through the gap, the defect's charge goes from +2 to +1, then 0. (+2/+1) is shallow: no deeper state of its electron was found, and a hydrogen-like model with a calculated band mass of 0.09 free-electron masses binds it by roughly 0.045 eV. (+1/0) is shallow: no deeper state of its electron was found, and a hydrogen-like model with a calculated band mass of 0.09 free-electron masses binds it by roughly 0.011 eV. No negative state was found to be stable in the gap.", "Counting from the valence-band top, the study from r²SCAN+rVV10's energies, in the same gap, has (+2/+1) shallow, about 0.045 eV from the conduction-band bottom by a hydrogen-like model; (+1/0) shallow, about 0.011 eV from the conduction-band bottom by a hydrogen-like model.", "At a charge of +2, it has 3 Se at 2.75 Å and 1 Te at 3.04 Å, where Ag had 3 Se at 2.64 Å and 1 Te at 2.77 Å, and lies 0.5 Å off the site.", "The 4f electrons of Gd are held in the core, so any band edge, level or trapping that they would bring is left out. No run was made at a negative charge, since the search stops where PBEsol shows no level of the defect's own for more electrons, so such a state isn't ruled out."]}, "run_times": {"this_property": ["Our DFT code, r²SCAN single point, 2 runs (8 atoms): 10 s (36 k-points) and 22 s (180 k-points) on 4 vCPUs (AMD EPYC).", "Our DFT code, r²SCAN single point with band energies (8 atoms, 96 k-points, bands at 180 k-points): 14 s on 16 vCPUs (AMD EPYC).", "Our DFT code, r²SCAN single point with band energies, 3 runs (8 atoms, 96 k-points): from 13 s (bands at 6 k-points) to 16 s (bands at 15 k-points) on 4 vCPUs (AMD EPYC), summing to 43 s.", "Our DFT code, HSE06 single point with band energies (8 atoms, 75 k-points, bands at 1 k-point): 2.5 min on 16 vCPUs (AMD EPYC).", "Our DFT code, HSE06 single point (8 atoms, 75 k-points): 1.9 min on 16 vCPUs (AMD EPYC).", "Our DFT code, r²SCAN single point with band energies (8 atoms, 75 k-points, bands at 4 k-points): 13 s on 4 vCPUs (AMD EPYC).", "Our DFT code, r²SCAN DFPT permittivity and Born charges with their ground state (8 atoms, 32 k-points): 1.9 min on 16 vCPUs (AMD EPYC).", "Our DFT code, r²SCAN DFPT Γ-point phonons with their ground state (8 atoms, 32 k-points): 12 min on 16 vCPUs (AMD EPYC).", "pydefect, finite-size charge corrections, 14 runs: 2 to 3 s each on 4 vCPUs, summing to 29 s.", "Its runs, timed or not, include those on the perfect crystal, and the semilocal search for the defect's structures."]}}